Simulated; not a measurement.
{"series": "Core levels after adsorption of HfCl4 on hydroxylated (0001) faces of semiconductors", "what_changes": "the compound", "about": "These values are gathered from the members' own records, and the series may have further members that aren't given here. A pair of members is compared in the methods that have both. The methods disagree on it if two put it in opposite orders, each by more than any stated margin, and it's otherwise too close to tell if one is within that margin. Signs are counted likewise. A percentage is null where the mean size is within the margin. Agreement between methods doesn't show that they're right.", "quantities": [{"quantity": "Hf 4f7/2 binding energy from the clean face's vacuum level, in eV", "methods_and_checks": ["Plane-wave PAW DFT in VASP 6.6.1, as the difference of total energies with and without a core hole, corrected on a surface for the hole's periodic images. Each functional takes the same structure, which r²SCAN+rVV10 in our DFT code relaxed, mostly from a learned potential's proposal. Each element's binding energies are tied to one measured line, so the functionals' agreement on their size shows little, and it's their changes between members that test them. The runs have a frozen core, and on our test molecules r²SCAN's 2p shifts of Al, Si, P and S were on average 6 to 7% larger than all-electron PySCF's, by up to 0.6 eV, and some metals' were off by as large a share or more. A small shift whose initial- and final-state parts nearly cancel can be off by a larger one. A member with unlike atoms of an element gives the sort that its note names. Unless the quantity names an element, that atom can be of another element from one member to the next, as the one that binds comes first. Outside metals each face has its own zero, its vacuum level, so a change of binding energy between faces includes that of their potentials, and spectra wouldn't show it as it stands. Members can differ in their site and coverage, and their own records have the known errors."], "members": [{"member": "AlN(0001), with OH on three in four of the top Al atoms and H₂O on the rest", "note": "4f7/2 of Hf in HfCl4, bonded to 4 Cl, and to 3 O of the surface; its own record has a doubt; its sort is unchecked against measurements", "r²SCAN": 21.88, "HSE06": 21.87, "PBEsol": 21.43}, {"member": "hydroxylated wurtzite ZnO(0001), with 5.6 bridging OH per nm²", "note": "4f7/2 of Hf in HfCl4, bonded to 4 Cl, and to O of the surface; its own record has a doubt; its sort is unchecked against measurements. Its energy was slow to settle, probably as electrons drifted into a level that the hole pulls down, so every functional's value may include some or all of that transfer.", "r²SCAN": 20.2, "HSE06": 20.18, "PBEsol": 19.82}], "agreement": {"margin": 0.1, "all methods": {"on_each_member's_sign": {"agree": 2, "disagree": 0}, "on_each_pair's_order": {"agree": 1, "disagree": 0}}, "HSE06 against r²SCAN": {"on_each_member's_sign": {"agree": 2, "disagree": 0}, "on_each_pair's_order": {"agree": 1, "disagree": 0}, "mean_difference": -0.015, "mean_absolute_difference_as_percent_of_the_mean_size": 0.1, "mean_absolute_difference_in_changes_between_members_as_percent_of_their_mean_size": 0.6}, "PBEsol against r²SCAN": {"on_each_member's_sign": {"agree": 2, "disagree": 0}, "on_each_pair's_order": {"agree": 1, "disagree": 0}, "mean_difference": -0.415, "mean_absolute_difference_as_percent_of_the_mean_size": 2.0, "mean_absolute_difference_in_changes_between_members_as_percent_of_their_mean_size": 4.2}}}, {"quantity": "shift from free HfCl4's Hf bonded to 4 Cl, in eV", "methods_and_checks": ["Plane-wave PAW DFT in VASP 6.6.1, as the difference of total energies with and without a core hole, corrected on a surface for the hole's periodic images. Each functional takes the same structure, which r²SCAN+rVV10 in our DFT code relaxed, mostly from a learned potential's proposal. Each element's binding energies are tied to one measured line, so the functionals' agreement on their size shows little, and it's their changes between members that test them. The runs have a frozen core, and on our test molecules r²SCAN's 2p shifts of Al, Si, P and S were on average 6 to 7% larger than all-electron PySCF's, by up to 0.6 eV, and some metals' were off by as large a share or more. A small shift whose initial- and final-state parts nearly cancel can be off by a larger one. A member with unlike atoms of an element gives the sort that its note names. Unless the quantity names an element, that atom can be of another element from one member to the next, as the one that binds comes first. Outside metals each face has its own zero, its vacuum level, so a change of binding energy between faces includes that of their potentials, and spectra wouldn't show it as it stands. Members can differ in their site and coverage, and their own records have the known errors."], "members": [{"member": "AlN(0001), with OH on three in four of the top Al atoms and H₂O on the rest", "note": "4f7/2 of Hf in HfCl4, bonded to 4 Cl, and to 3 O of the surface; counted from free HfCl4's Hf bonded to 4 Cl; its own record has a doubt; its sort is unchecked against measurements", "r²SCAN": -2.39, "HSE06": -2.4, "PBEsol": -2.45}, {"member": "hydroxylated wurtzite ZnO(0001), with 5.6 bridging OH per nm²", "note": "4f7/2 of Hf in HfCl4, bonded to 4 Cl, and to O of the surface; counted from free HfCl4's Hf bonded to 4 Cl; its own record has a doubt; its sort is unchecked against measurements. Its energy was slow to settle, probably as electrons drifted into a level that the hole pulls down, so every functional's value may include some or all of that transfer.", "r²SCAN": -4.07, "HSE06": -4.09, "PBEsol": -4.07}], "agreement": {"margin": 0.1, "all methods": {"on_each_member's_sign": {"agree": 2, "disagree": 0}, "on_each_pair's_order": {"agree": 1, "disagree": 0}}, "HSE06 against r²SCAN": {"on_each_member's_sign": {"agree": 2, "disagree": 0}, "on_each_pair's_order": {"agree": 1, "disagree": 0}, "mean_difference": -0.015, "mean_absolute_difference_as_percent_of_the_mean_size": 0.5, "mean_absolute_difference_in_changes_between_members_as_percent_of_their_mean_size": 0.6}, "PBEsol against r²SCAN": {"on_each_member's_sign": {"agree": 2, "disagree": 0}, "on_each_pair's_order": {"agree": 1, "disagree": 0}, "mean_difference": -0.03, "mean_absolute_difference_as_percent_of_the_mean_size": 0.9, "mean_absolute_difference_in_changes_between_members_as_percent_of_their_mean_size": 3.6}}}, {"quantity": "Cl 2p3/2 binding energy from the clean face's vacuum level, in eV", "methods_and_checks": ["Plane-wave PAW DFT in VASP 6.6.1, as the difference of total energies with and without a core hole, corrected on a surface for the hole's periodic images. Each functional takes the same structure, which r²SCAN+rVV10 in our DFT code relaxed, mostly from a learned potential's proposal. Each element's binding energies are tied to one measured line, so the functionals' agreement on their size shows little, and it's their changes between members that test them. The runs have a frozen core, and on our test molecules r²SCAN's 2p shifts of Al, Si, P and S were on average 6 to 7% larger than all-electron PySCF's, by up to 0.6 eV, and some metals' were off by as large a share or more. A small shift whose initial- and final-state parts nearly cancel can be off by a larger one. A member with unlike atoms of an element gives the sort that its note names. Unless the quantity names an element, that atom can be of another element from one member to the next, as the one that binds comes first. Outside metals each face has its own zero, its vacuum level, so a change of binding energy between faces includes that of their potentials, and spectra wouldn't show it as it stands. Members can differ in their site and coverage, and their own records have the known errors."], "members": [{"member": "AlN(0001), with OH on three in four of the top Al atoms and H₂O on the rest", "note": "2p3/2 of Cl in HfCl4, bonded to Hf; its own record has a doubt; its sort is unchecked against measurements", "r²SCAN": 202.51, "HSE06": 202.49, "PBEsol": 202.62}, {"member": "hydroxylated wurtzite ZnO(0001), with 5.6 bridging OH per nm²", "note": "2p3/2 of Cl in HfCl4, bonded to Hf, and to Zn of the surface; its own record has a doubt; its sort is unchecked against measurements", "r²SCAN": 202.43, "HSE06": 202.43, "PBEsol": 202.42}], "agreement": {"margin": 0.1, "all methods": {"on_each_member's_sign": {"agree": 2, "disagree": 0}, "on_each_pair's_order": {"agree": 0, "disagree": 0, "too_close_to_tell": 1}}, "HSE06 against r²SCAN": {"on_each_member's_sign": {"agree": 2, "disagree": 0}, "on_each_pair's_order": {"agree": 0, "disagree": 0, "too_close_to_tell": 1}, "mean_difference": -0.01, "mean_absolute_difference_as_percent_of_the_mean_size": 0.0, "mean_absolute_difference_in_changes_between_members_as_percent_of_their_mean_size": null}, "PBEsol against r²SCAN": {"on_each_member's_sign": {"agree": 2, "disagree": 0}, "on_each_pair's_order": {"agree": 0, "disagree": 0, "too_close_to_tell": 1}, "mean_difference": 0.05, "mean_absolute_difference_as_percent_of_the_mean_size": 0.0, "mean_absolute_difference_in_changes_between_members_as_percent_of_their_mean_size": null}}}, {"quantity": "shift from free HfCl4's Cl bonded to Hf, in eV", "methods_and_checks": ["Plane-wave PAW DFT in VASP 6.6.1, as the difference of total energies with and without a core hole, corrected on a surface for the hole's periodic images. Each functional takes the same structure, which r²SCAN+rVV10 in our DFT code relaxed, mostly from a learned potential's proposal. Each element's binding energies are tied to one measured line, so the functionals' agreement on their size shows little, and it's their changes between members that test them. The runs have a frozen core, and on our test molecules r²SCAN's 2p shifts of Al, Si, P and S were on average 6 to 7% larger than all-electron PySCF's, by up to 0.6 eV, and some metals' were off by as large a share or more. A small shift whose initial- and final-state parts nearly cancel can be off by a larger one. A member with unlike atoms of an element gives the sort that its note names. Unless the quantity names an element, that atom can be of another element from one member to the next, as the one that binds comes first. Outside metals each face has its own zero, its vacuum level, so a change of binding energy between faces includes that of their potentials, and spectra wouldn't show it as it stands. Members can differ in their site and coverage, and their own records have the known errors."], "members": [{"member": "AlN(0001), with OH on three in four of the top Al atoms and H₂O on the rest", "note": "2p3/2 of Cl in HfCl4, bonded to Hf; counted from free HfCl4's Cl bonded to Hf; its own record has a doubt; its sort is unchecked against measurements", "r²SCAN": -3.62, "HSE06": -3.66, "PBEsol": -3.52}, {"member": "hydroxylated wurtzite ZnO(0001), with 5.6 bridging OH per nm²", "note": "2p3/2 of Cl in HfCl4, bonded to Hf, and to Zn of the surface; counted from free HfCl4's Cl bonded to Hf; its own record has a doubt; its sort is unchecked against measurements", "r²SCAN": -3.69, "HSE06": -3.72, "PBEsol": -3.72}], "agreement": {"margin": 0.1, "all methods": {"on_each_member's_sign": {"agree": 2, "disagree": 0}, "on_each_pair's_order": {"agree": 0, "disagree": 0, "too_close_to_tell": 1}}, "HSE06 against r²SCAN": {"on_each_member's_sign": {"agree": 2, "disagree": 0}, "on_each_pair's_order": {"agree": 0, "disagree": 0, "too_close_to_tell": 1}, "mean_difference": -0.035, "mean_absolute_difference_as_percent_of_the_mean_size": 1.0, "mean_absolute_difference_in_changes_between_members_as_percent_of_their_mean_size": null}, "PBEsol against r²SCAN": {"on_each_member's_sign": {"agree": 2, "disagree": 0}, "on_each_pair's_order": {"agree": 0, "disagree": 0, "too_close_to_tell": 1}, "mean_difference": 0.035, "mean_absolute_difference_as_percent_of_the_mean_size": 1.8, "mean_absolute_difference_in_changes_between_members_as_percent_of_their_mean_size": null}}}]}